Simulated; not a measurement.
{"formula": "Ce2PbAt2", "space_group": "P-3m1", "property": "magnetic ground state among collinear orders", "method": {"name": "r²SCAN+rVV10", "program": "dft", "known_error": "On compounds of Ce, Yb and the actinides in our tests, it told rightly whether a magnet has a net moment or is an antiferromagnet in 29 of 41, and gave moments to 30 of 43 that have no magnetic order."}, "notes": ["The moments are spins alone, and a site's is that within a sphere whose radius is about 0.4 of its atom's shortest bond.", "The values with spin–orbit coupling rest on a further run, with no atom moved and the spins started along c. All the others leave it out. A small change in Ce's spin doesn't show that the coupling matters little.", "Nearly all the compounds of At from which the hull is built are copies of like elements' compounds, so a missing competing phase is likelier than usual.", "r²SCAN leaves the 4f electron of trivalent Ce at the Fermi level, which can make an insulator a metal. A partly filled 4f shell has several states in r²SCAN, and a calculation can end in one that is up to 0.1 eV per atom above the lowest. Spin–orbit coupling, left out unless a result names it, is strong in At. In our r²SCAN tests it raised four astatides' formation energies by 0.2 eV per At atom, lowered KAtF₄'s by as much, and narrowed the astatides' gaps by up to 0.9 eV.", "The ground state's band edges weren't searched for again with spin–orbit coupling, so its gap with that may be too wide. The ground state's two gaps alone don't show whether spin–orbit coupling has inverted the bands.", "Beside the open 4f shell of trivalent Ce, Eu or Yb, the gap in r²SCAN+rVV10 usually opens at the 4f levels, and was 4 to 8 times too narrow in our tests on five oxides.", "With spin–orbit coupling a gap in r²SCAN+rVV10 is usually too narrow, unless the bands are inverted, so it needn't be nearer the real one than the gap without.", "The moment on Ce is the spin alone, without the orbital moment, which opposes the spin and is usually larger."], "caution": "Some of these results are doubtful; see the notes after them.", "structure": {"cell": {"a": 4.618, "c": 11.118}, "sites": [["Ce", "2d", "1/3", "2/3", 0.1605], ["Pb", "1a", 0, 0, 0], ["At", "2d", "1/3", "2/3", 0.6537]], "relaxed_in": "r²SCAN+rVV10", "starting_structure": "a guess, made by putting other elements into another crystal's structure, with its cell estimated from like compounds, by learned potentials and a fit to DFT's volumes"}, "values": {"magnetic_order": "antiferromagnetic", "kind_of_order_is_decided_in_this_method": false, "net_moment_μB_per_formula_unit": 0.0, "site_moments_μB": {"Ce": [1.07, -1.07]}, "with_spin_orbit": {"sizes_of_spin_moments_μB": {"Ce": 1.06}}, "without_it_on_the_same_k_points": {"sizes_of_spin_moments_μB": {"Ce": 1.07}}, "list_of_orders": [{"order": "the ground state's order (spins opposed in 1/3 of the Ce–Ce pairs at 4.44 Å, 2/3 at 6.41 Å and 1/3 at 7.99 Å)", "energy_meV_per_magnetic_atom": -4.2}, {"order": "spins opposed in 2/3 of the Ce–Ce pairs at 4.44 Å, none at 6.41 Å and 2/3 at 7.99 Å", "energy_meV_per_magnetic_atom": -4.1}, {"order": "parallel spins", "energy_meV_per_magnetic_atom": 0}, {"order": "spins opposed in 1/3 of the Ce–Ce pairs at 4.44 Å, all at 6.41 Å and 1/3 at 7.99 Å", "energy_meV_per_magnetic_atom": 34}, {"order": "spins opposed in all of the Ce–Ce pairs at 4.44 Å, all at 6.41 Å and none at 7.99 Å", "energy_meV_per_magnetic_atom": 242}]}, "ground_state": {"method": "r²SCAN+rVV10", "program": "dft", "energy_above_hull_meV_per_atom": 0}, "notes_on_the_results": {"notes": ["By their coarse meshes of k-points, the list's energies can be several meV off.", "One compound that might be among its lowest competing phases, Ce₃PbAt₃ (structure by analogy, space group I4_132, with 28 atoms in its primitive cell), went uncalculated, so the energy above the hull may be too low.", "The magnetic order is undecided, since the states that were compared may fill their orbitals differently. The values are for the one that ends lowest. Spins are opposed in 1/3 of the Ce–Ce pairs at 4.46 Å and in 2/3 at 4.62 Å. The spins form (110) layers 2.3 Å apart, two up and two down.", "This is the lowest state found from ten collinear starts. The list's distances and energies, per Ce, are from rougher runs with fewer k-points, on the structure relaxed from parallel spins. With the two compared states relaxed and with the full k-points, this state lies 81 meV per Ce below parallel spins. The list leaves out further states, from +34 up. In the list, the state at +242 is a metal.", "In our runs on such 4f spins, the parallel order and the best opposed one mostly lie within a few meV, so a difference this large probably comes from another filling of the 4f orbitals. So the order is in doubt."]}}